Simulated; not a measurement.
{"fragment": "RuCl", "formula": "RuCl", "face": "RuAl(110)", "about": "Part of a network of reactions for the thermal atomic layer deposition of RuAl on itself. The slab was cut from the crystal at rev-vdW-DF2's lattice (a = 2.993 Å), and is 6.3 Å thick, with its lowest 50% of atoms held and Al and Ru outermost. In rev-vdW-DF2 its surface energy is 42% above that of the lowest face that was tried, (100), at chemical potentials midway between those of the film's equilibria with its two neighbouring solids. In rev-vdW-DF2's tests of this slab with Cl, CO and an adatom, a finer k-mesh than the energies' moved an energy of adsorption by up to 0.007 eV (0.4%), a wider cell (where the site was the same) by 0.01 eV (0.6%), and more held layers by 0.05 eV (2.7%), where the percentages are of those energies' mean size. The clean slab has no moment in rev-vdW-DF2, but r²SCAN+rVV10 has a magnetic state that is 1 meV an atom lower, which isn't used.", "method": "Plane-wave PAW DFT. rev-vdW-DF2 made the structures and vibrations, from starts that learned potentials proposed, and r²SCAN+rVV10, optB88-vdW and RPBE are single points on those structures. optB88-vdW is close kin to rev-vdW-DF2, so their agreement shows little, and RPBE has no dispersion, so it binds large fragments too weakly. A star marks what is adsorbed. Each fragment is alone in its cell on a clean face, where a film that grows is crowded and rough. Energies are electronic, with no zero-point energy unless they say so. The slab is Al32Ru32, with its lowest 32 atoms held, in a cell of 1.01 nm² by 22.5 Å, with a dipole correction. Its k-mesh is 2×2 shifted for structures and 3×3 for energies, which are extrapolated from a Gaussian smearing of 0.2 eV. Each energy had a search for lower electronic states. rev-vdW-DF2's also tested for a magnet, and the other methods have spin only where it found one. Free molecules and solids were relaxed in rev-vdW-DF2 too, in cells and meshes of their own, and each method has one cutoff for them and the slab. Atoms count as bonded within 1.22 times the sum of their covalent radii plus 0.1 Å, and hollows of different stacking aren't told apart. Wavenumbers are with the slab held still, so by the reduced mass the stretch of a bond to one of its atoms is too low, by up to about half where that atom is much the lighter.", "search": "The learned potential PET-MAD relaxed 40 starts, which were made by docking it at random sites. It then tried 16 changes to the lowest. Another learned potential relaxed 48 more starts. DFT relaxed 4 of the proposed structures.", "known_errors": ["Against 9 binding energies of H, O and small molecules on Ru, Rh and Ir, derived from measurements, the mean absolute error was 0.33 eV (29% of the mean size) in rev-vdW-DF2, 0.49 (43%) in r²SCAN+rVV10, 0.33 (29%) in optB88-vdW and 0.29 (25%) in RPBE. In rev-vdW-DF2, all of them were too strong. RPBE's error is mostly that of NH₃ and two alkanes, which it binds too weakly or not at all. In rev-vdW-DF2, 7 differences between them of over 0.2 eV (0.61 on average) were 25% off, and 100% had the right sign. So rev-vdW-DF2 missed our pass mark (0.2 eV and 25%, with differences under 50% off and 85% right in sign). Trends between faces are barely tested. No measured case had a halogen, a precursor or a large ligand, or was on Mo or a compound.", "In all 26 whole reactions that were checked against tabulated enthalpies (of metal halides, carbonyls and RuO₄), all four methods put the way from the gaseous precursor to the film too far uphill, by a mean 1.6 to 1.9 eV a molecule (47% to 57% of the mean size). Their spread doesn't show this error, and how it's shared among the steps is unknown.", "A random 75 early fragments were searched again, about three times as hard and from another seed. In rev-vdW-DF2 that found a state over 0.1 eV lower (3% of a mean formation energy) in 6 of them, by at most 0.8 eV. The larger ones among them had had about 50 to 65 starts on PET-MAD, where later ones have 112."], "first_starts_that_became_something_else_on_PET-MAD": {"Ru* + Cl*": 3}, "formation_energy_eV": {"reaction": "Ru(solid) + HCl(g) → RuCl* + 0.5 H2(g)", "rev-vdW-DF2": -0.15, "r²SCAN+rVV10": -0.19, "optB88-vdW": -0.26, "RPBE": -0.04, "range": "0.22 eV, 138% of their mean size (0.11 eV without RPBE)", "signs": "agree"}, "in_rev-vdW-DF2": {"bonded": "Ru to 2 Al and 2 Ru", "bonds_to_the_slab_Å": {"Ru1–Ru(s)": [2.34, 2.34], "Ru1–Al(s)": [2.63, 2.64]}, "own_bonds_Å": {"Ru1–Cl2": 2.23}, "bader_charge_e": -0.82, "bader_charges_e": {"Ru1": -0.38, "Cl2": -0.44}, "work_function_eV": {"clean": 4.91, "with_it": 5.52}, "d_band_centre_of_the_bonded_atoms_when_clean_eV": -0.83, "largest_move_of_a_slab_atom_Å": 0.14, "wavenumbers_cm-1": "27 43 105 147 179 389", "structure_Å": "Ru1 0.00 0.00 1.61; Cl2 0.01 0.01 3.84; Al(s) 1.78 -1.26 0.12; Al(s) -1.78 1.25 0.12; Ru(s) 0.93 1.31 -0.09; Ru(s) -0.93 -1.31 -0.09"}, "run_times": ["a search for a fragment's poses with the learned potential PET-MAD (66 atoms): 127 s on 16 vCPUs (AMD EPYC).", "relaxations with a learned potential, and not DFT (66 atoms): 5 s on one shared H100.", "rev-vdW-DF2 relaxation of a slab, 5 runs (64 to 66 atoms): 22 to 441 s each on 16 vCPUs (AMD EPYC, Intel Xeon).", "rev-vdW-DF2 single point on a slab, with a search for lower electronic states, 3 runs (64 to 66 atoms): 40 to 566 s each on 16 vCPUs (AMD EPYC, Intel Xeon).", "r²SCAN+rVV10 single point on a slab, with a search for lower electronic states, 2 runs (64 to 66 atoms): 60 to 209 s each on 16 vCPUs (AMD EPYC, Intel Xeon).", "optB88-vdW single point on a slab, with a search for lower electronic states, 2 runs (64 to 66 atoms): 32 to 61 s each on 16 vCPUs (AMD EPYC, Intel Xeon).", "RPBE single point on a slab, with a search for lower electronic states, 2 runs (64 to 66 atoms): 22 to 62 s each on 16 vCPUs (Intel Xeon).", "rev-vdW-DF2 force constants of an adsorbate by finite differences in the DFT code (66 atoms): 148 s on 16 vCPUs (Intel Xeon)."]}